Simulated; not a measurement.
{"what": "The least recoil energy that knocks CuI off a surface, as in sputtering and in the ion step of plasma atomic layer etching", "surface": "bare Cu(111), then modified (added I: 3 in the cell, or 4.6 per nm²)", "kick": "It's given to the group CuI, led by its Cu, with ligands that it shared with its neighbours, along the outward normal. All its atoms get the same velocity, whereas a real collision usually hits one. Of a recoil of the Cu alone, only 33% would be the motion of the group as a whole, so its threshold could be quite different.", "series": "Other records change the material, its ending, the modifier, its coverage, the kicked atoms or the angle.", "method": "Born–Oppenheimer molecular dynamics in plane-wave PAW DFT, with r²SCAN in VASP, a cutoff of 400 eV and no dipole correction. It has a shifted 2×2 mesh, Gaussian smearing of 0.2 eV, whose free energy it follows, and the PAW files Cu and I.", "search": "The kicked atoms are given one common velocity, and the rest start still, at 0 K. Velocity Verlet moves them on VASP's forces, with no thermostat and a time step that keeps each move under about 0.1 Å. As bonds stretch, the electrons are solved again from spin-polarised starts, and a lower state is taken. A trial near the threshold then goes back to about where that state became the lower. The energy that it still gains is added to the outward motion of the kicked atoms and their ligands. A trial ends once the leading atom has turned back, or has come clear, with whatever it carries, by 2.5 Å more than the covalent radii's sum and at least 4 Å, or by 0.8 Å less once it's over the whole slab and pulled by under 0.2 eV/Å. One that does neither in 1.6 ps or 700 steps, or that nears the slab's next image, counts as not leaving. One that is clear counts as leaving if it has energy to spare. That is its kinetic energy along the normal, less the binding that remains and the numerical drift of the total energy, of which a hot molecule, or one with atoms that weren't kicked, is charged only its rise's share. The binding comes from the slab and the fragment calculated apart, each neutral and as it stands. Kicks are tried until one that takes it off and one that doesn't lie within 6%. That assumes that a stronger kick never does less, which can fail where the atom runs into others or can take them with it. Where that seemed likely, a weaker kick was tried too.", "limits": "This is one site and one direction, and counts only the first flight. What leaves is taken to be neutral, and the electrons stay in their lowest state that was found. Their total spin is free to change, which a real flight may be too quick for, and would then cost more. There are no vibrations, which would spread the threshold, and no spin–orbit coupling, which would lower it for a heavy open-shell atom. It isn't the ion energy at which sputtering begins, since an ion passes on only part of its energy, and that has to be turned outwards.", "check_against_measurements": "Three thresholds in r²SCAN were checked against electron-beam damage. A threshold's largest part is the energy to free an atom, which was checked by 24 elements' cohesive energies, without zero-point or spin–orbit terms. In r²SCAN those are a mean of 0.36 eV (6%) off, and the differences between elements 0.51 eV (25%), of which 94% have the right sign. The three thresholds meet the marks that were set beforehand, but those differences miss theirs, of 20%, so a comparison between elemental solids is rough. Cu's own cohesive energy is 3.86 eV, 10.7% over the measured one (Kittel, 2005). Its bonds to other elements weren't checked.", "slab": "Cu₆₀I₃, over 66 Å². The slab was cut from the bulk crystal, with 5 atomic layers. The lowest 2 are held at the bulk's places. The modified layer is the lowest, in r²SCAN+rVV10 in our DFT code, of those that learned potentials proposed after 9,350 trial structures. A plasma leaves a layer that is less ordered, and often thicker. Its lattice is r²SCAN+rVV10's, from our DFT code. Its free atoms were relaxed in r²SCAN in VASP, to a largest force of 0.04 eV/Å.", "threshold_in_r²SCAN": {"eV": 5.97, "between_eV": [5.84, 6.109], "found": "as the middle of those two kicks, to within 2.3%", "the_Cu_leaves_just_above_it_as": "CuI", "ratio_to_the_frozen_removal_energy": 1.27}, "the_kicked_atoms": {"about": "In r²SCAN, before the kick. Bonds are judged by distance, up to 1.25 times the covalent radii's sum, but none is counted between a compound's cations, and only one for an H on a non-metal. Bader's charges scatter by about 0.1 e between like atoms.", "kicked_mass_Da": 190.5, "depth_of_the_Cu_under_the_highest_atom_Å": 2.22, "bonds_to_the_rest_Å": {"Cu–Cu": [2.5, 2.5, 2.51, 2.51, 2.52, 2.53, 2.53, 2.53, 2.56], "I–Cu": [2.64, 2.67]}, "bonds_within_the_group_Å": {"Cu–I": [2.67]}, "in_the_way": "Going straight, a kicked Cu would pass 2.87 Å from I 61. They're 3.63 Å apart at rest, and their covalent radii sum to 2.71.", "Bader_charges_e": {"the_kicked_Cu": 0.07, "the_whole_group": -0.22, "mean_of_the_atoms_that_hold_it": {"Cu": 0.04}}}, "frozen_removal_energy": {"about": "The energy to take the kicked atoms far away with every atom frozen, theirs and the slab's, as single points on the r²SCAN structure. The slab and the free atoms are each neutral, and each the lowest that a few starting spins led to. The other methods start from r²SCAN's electronic states, and only rVV10 has long-range dispersion. Nothing relaxes, so it's more than a desorption energy.", "eV": {"r²SCAN": 4.71, "r²SCAN+rVV10": 5.27, "PBEsol": 5.01, "RPBE": 3.01}, "the_methods": "agree that it costs energy", "spread_eV": 2.26, "spread_%_of_r²SCAN's": 48.0, "moments_in_r²SCAN_μB": {"free CuI": 0, "the slab that is left": 0.01}}, "trials_in_r²SCAN": [{"kick_eV": 5.84, "outcome": "the Cu turned back", "after_fs": 586, "steps_calculated": 109, "highest_rise_of_the_group's_centre_Å": 5.86, "drift_of_the_total_energy_%_of_the_kick": -0.3}, {"kick_eV": 6.109, "outcome": "CuI leaves", "after_fs": 525, "steps_calculated": 100, "highest_rise_of_the_group's_centre_Å": 6.47, "kinetic_energy_along_the_normal_eV": 0.18, "binding_that_remains_eV": 0.07, "spare_eV": 0.15, "drift_of_the_total_energy_%_of_the_kick": -1.0}, {"kick_eV": 6.347, "outcome": "CuI leaves", "after_fs": 469, "steps_calculated": 92, "highest_rise_of_the_group's_centre_Å": 6.65, "kinetic_energy_along_the_normal_eV": 0.57, "binding_that_remains_eV": 0.08, "spare_eV": 0.61, "drift_of_the_total_energy_%_of_the_kick": -1.9}, {"kick_eV": 6.898, "outcome": "CuI leaves", "after_fs": 389, "steps_calculated": 83, "highest_rise_of_the_group's_centre_Å": 6.64, "kinetic_energy_along_the_normal_eV": 1.45, "binding_that_remains_eV": 0.07, "spare_eV": 1.48, "drift_of_the_total_energy_%_of_the_kick": -1.4}], "the_slowest_flight_that_left": {"about": "In r²SCAN, after the kick of 6.109 eV. The rise, the kinetic energy and the pull are along the normal, for the centre of mass of the kicked atoms with any ligands that hung on them, less any that have broken away. Their moment is that within the PAW spheres, which hold only part of it.", "columns": ["fs", "rise_Å", "kinetic_energy_eV", "the_cell's_potential_energy_eV", "pull_back_eV_per_Å", "moment_μB"], "rows": [[22.85, 0.56, 5.51, 0.58, 1.45, 0.0], [46.0, 1.09, 4.76, 1.27, 1.47, 0.0], [65.97, 1.51, 4.14, 1.81, 1.44, 0.0], [91.13, 2.0, 3.42, 2.46, 1.37, 0.0], [124.14, 2.58, 2.71, 3.18, 1.08, 0.0], [150.96, 3.01, 2.31, 3.49, 0.82, 0.0], [190.18, 3.58, 1.9, 3.77, 0.57, 0.0], [226.05, 4.06, 1.65, 3.93, 0.58, 0.0], [261.74, 4.5, 1.43, 4.01, 0.56, 0.0], [309.57, 5.04, 1.09, 4.02, 0.74, 0.0], [363.38, 5.55, 0.66, 4.3, 0.84, 0.0], [429.15, 6.0, 0.34, 4.72, 0.55, 0.0]], "hardest_pull_eV_per_Å": 1.53, "at_a_rise_of_Å": 0.47, "as_CuI_comes_clear": {"angle_from_the_normal_deg": 54, "kinetic_energy_of_its_sideways_motion_eV": 0.34, "kinetic_energy_of_its_rotation_and_vibration_eV": 0.06, "kinetic_energy_of_the_slab_eV": 0.76, "largest_move_of_an_atom_of_the_slab_Å": 2.53}}, "tests_of_the_method": {"The frozen removal energy in r²SCAN on a shifted 4×4 mesh": {"eV": 4.74, "difference_eV": 0.03, "difference_%": 0.6}}, "structure": {"about": "In Å, with atoms counted from 0.", "cell": [[8.721, 0.0, 0.0], [-4.36, 7.553, 0.0], [0.0, 0.0, 24.4]], "symbols": ["Cu", "Cu", "Cu", "Cu", "Cu", "Cu", "Cu", "Cu", "Cu", "Cu", "Cu", "Cu", "Cu", "Cu", "Cu", "Cu", "Cu", "Cu", "Cu", "Cu", "Cu", "Cu", "Cu", "Cu", "Cu", "Cu", "Cu", "Cu", "Cu", "Cu", "Cu", "Cu", "Cu", "Cu", "Cu", "Cu", "Cu", "Cu", "Cu", "Cu", "Cu", "Cu", "Cu", "Cu", "Cu", "Cu", "Cu", "Cu", "Cu", "Cu", "Cu", "Cu", "Cu", "Cu", "Cu", "Cu", "Cu", "Cu", "Cu", "Cu", "I", "I", "I"], "positions": [[-1.454, 2.518, 2.0], [-1.454, 5.035, 2.0], [-3.634, 6.294, 2.0], [0.727, 1.259, 2.0], [0.727, 3.776, 2.0], [2.907, 0.0, 2.0], [2.907, 2.518, 2.0], [2.907, 5.035, 2.0], [0.727, 6.294, 2.0], [5.087, 1.259, 2.0], [5.087, 3.776, 2.0], [7.267, 0.0, 2.0], [-0.727, 1.259, 4.056], [-0.727, 3.776, 4.056], [-2.907, 5.035, 4.056], [1.454, 0.0, 4.056], [1.454, 2.518, 4.056], [-0.727, 6.294, 4.056], [3.634, 1.259, 4.056], [3.634, 3.776, 4.056], [1.454, 5.035, 4.056], [5.814, 0.0, 4.056], [5.814, 2.518, 4.056], [3.634, 6.294, 4.056], [0.0, 0.001, 6.104], [0.001, 2.512, 6.101], [-2.179, 3.775, 6.108], [-2.184, 6.288, 6.1], [2.177, 1.256, 6.102], [0.001, 5.035, 6.104], [4.359, -0.004, 6.102], [4.359, 2.515, 6.104], [2.182, 3.775, 6.108], [2.175, 6.292, 6.101], [6.538, 1.259, 6.108], [4.359, 5.036, 6.108], [-3.636, 6.303, 8.167], [0.724, 1.257, 8.191], [-1.442, 2.513, 8.164], [-1.444, 5.038, 8.167], [2.903, -0.006, 8.151], [0.728, 3.773, 8.148], [0.726, 6.29, 8.191], [5.079, 1.244, 8.164], [2.898, 2.503, 8.164], [2.897, 5.043, 8.164], [7.263, 0.0, 8.148], [5.085, 3.773, 8.134], [-2.919, 5.014, 10.165], [1.443, -0.02, 10.218], [-0.735, 1.266, 10.22], [-0.759, 3.769, 10.212], [-0.74, 6.275, 10.217], [1.462, 2.509, 10.219], [1.463, 5.032, 10.22], [5.802, 0.004, 10.22], [3.645, 1.279, 10.219], [3.646, 3.769, 10.162], [3.643, 6.262, 10.212], [5.801, 2.525, 10.162], [-1.429, 7.594, 12.439], [7.291, -0.058, 12.438], [0.664, 3.767, 12.437]], "held_atoms": [0, 1, 2, 3, 4, 5, 6, 7, 8, 9, 10, 11, 12, 13, 14, 15, 16, 17, 18, 19, 20, 21, 22, 23], "kicked_atoms": [49, 60], "direction_of_the_kick": [0, 0, 1], "moves_of_over_0.2_Å_by_the_end_of_the_trial_at_6.109_eV": {"Cu 49": [-1.49, -0.16, 6.68], "Cu 58": [0.1, 0.04, 0.25], "I 60": [-1.68, -0.18, 6.37], "I 61": [2.46, -0.56, 0.18], "I 62": [0.22, 0.18, -0.09]}}, "run_times": ["r²SCAN relaxation in VASP (63 atoms): 1,274 s on 32 vCPUs (Intel Xeon).", "single point in VASP (r²SCAN), 7 runs (61 to 63 atoms): 287 to 1,911 s each on 32 vCPUs (AMD EPYC, Intel Xeon).", "single points of a free atom or molecule in VASP, in several spin states (r²SCAN), 4 runs (2 atoms): 94 to 172 s each on 16 vCPUs (AMD EPYC, Intel Xeon).", "a leg of a r²SCAN trajectory in VASP, 10 runs (63 atoms): 3,105 to 5,169 s each on 32 vCPUs (AMD EPYC, Intel Xeon).", "single points in VASP (r²SCAN, r²SCAN+rVV10, PBEsol, RPBE), 2 runs (61 to 63 atoms): 404 to 609 s each on 32 vCPUs (AMD EPYC).", "single points of a free atom or molecule in VASP, in several spin states (r²SCAN, r²SCAN+rVV10, PBEsol, RPBE) (2 atoms): 150 s on 16 vCPUs (AMD EPYC).", "r²SCAN single point in VASP, with Bader's charges by critic2 (63 atoms): 631 s on 32 vCPUs (AMD EPYC)."]}